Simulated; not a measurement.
{"material": "amorphous Nb₆₇Ti₂₀Pb₁₃ oxide", "nominal_atomic_percent": {"Nb": 20.9, "O": 68.8, "Pb": 4.06, "Ti": 6.24}, "how_its_cells_were_made": "The learned potential PET-MAD-S 1.6 cooled 6 melts of about 99 atoms (starting temperature 3300 to 3900 K) at 72 to 87 K/ps, with its pressure corrected to DFT's, to 45% of their starting temperature, and then to 300 K in a few ps. VASP, in r²SCAN+rVV10 without spin, then relaxed each glass's atoms and volume at 0 K. Springs kept the hot anions from pairing. So fast a quench leaves more disorder than a real glass has, and the composition may really crystallise or unmix.", "cell": "Number 3 of 6. One cell's values scatter about the glass's.", "atoms_in_the_cell": {"Nb": 20, "O": 66, "Pb": 4, "Ti": 6}, "structure": {"method": "A learned potential's quench, last relaxed in r²SCAN+rVV10 by our DFT code.", "cubic_cell_side_angstrom": 11.232, "positions_angstrom": {"Nb": [[2.76, 1.49, 5.41], [1.92, 7.13, 11.2], [4.47, 5.22, 9.53], [6.91, 8.24, 3.39], [9.41, 1.3, 9.19], [0.12, 6.17, 2.2], [8.49, 0.85, 6.11], [5.22, 6.89, 1.0], [3.59, 9.72, 6.51], [7.57, 2.84, 11.18], [6.69, 2.78, 4.47], [0.64, 9.43, 8.67], [9.85, 10.2, 4.0], [9.93, 2.03, 2.82], [6.28, 11.0, 9.1], [1.17, 1.21, 8.23], [3.92, 1.67, 10.41], [5.66, 3.21, 7.5], [8.43, 5.77, 1.72], [5.44, 11.09, 3.58]], "O": [[1.3, 7.64, 1.78], [1.59, 5.23, 6.47], [9.88, 0.07, 2.42], [7.78, 8.27, 7.54], [7.07, 7.55, 1.33], [4.02, 10.75, 2.56], [7.31, 4.64, 0.62], [10.82, 8.63, 7.07], [3.21, 2.93, 2.11], [5.32, 1.7, 8.48], [4.55, 5.2, 1.3], [9.82, 0.93, 4.67], [5.63, 6.44, 10.4], [10.92, 6.55, 3.9], [6.98, 2.18, 6.45], [8.94, 3.1, 9.99], [0.26, 9.62, 4.18], [1.19, 2.2, 6.54], [8.46, 2.19, 1.43], [0.87, 5.7, 0.17], [5.5, 1.82, 3.15], [2.44, 3.38, 4.65], [4.02, 5.79, 5.01], [4.76, 11.17, 10.2], [1.62, 10.85, 9.36], [9.74, 7.01, 1.21], [5.59, 2.38, 0.4], [1.97, 1.07, 3.79], [3.0, 6.35, 9.74], [2.16, 8.91, 7.57], [9.85, 0.27, 10.54], [6.06, 9.49, 4.8], [11.17, 2.23, 9.12], [7.18, 0.78, 4.56], [4.23, 4.73, 7.66], [11.06, 3.06, 4.04], [9.45, 2.07, 7.1], [8.22, 11.21, 7.95], [2.41, 0.13, 6.81], [0.25, 2.14, 1.83], [7.41, 1.22, 9.97], [5.62, 10.29, 7.4], [7.69, 6.14, 3.37], [3.88, 3.74, 10.41], [9.9, 9.12, 9.33], [6.29, 4.36, 5.72], [4.28, 0.18, 5.21], [4.13, 2.73, 6.2], [5.82, 4.21, 3.31], [2.77, 1.09, 0.37], [6.26, 4.14, 8.99], [7.08, 9.68, 9.99], [0.96, 8.37, 10.23], [6.55, 9.92, 2.48], [1.4, 4.81, 2.6], [3.06, 9.08, 4.98], [8.37, 3.09, 3.97], [4.67, 8.06, 6.97], [3.72, 7.89, 0.66], [6.69, 7.21, 5.23], [9.82, 4.61, 2.08], [5.3, 7.13, 3.06], [2.73, 1.97, 8.95], [8.92, 10.15, 5.79], [10.84, 11.12, 7.95], [8.78, 8.71, 3.46]], "Pb": [[1.12, 7.62, 5.46], [8.89, 9.43, 0.18], [10.83, 3.94, 6.12], [1.87, 10.81, 1.96]], "Ti": [[6.29, 8.57, 6.51], [1.51, 3.1, 3.0], [5.74, 5.75, 4.49], [9.22, 9.33, 7.64], [4.84, 3.39, 1.86], [3.12, 4.56, 6.0]]}}, "density": {"method": "The volume that VASP's r²SCAN+rVV10 gave after the learned potential's quench.", "known_error": "It was 4% from the measured density (root mean square) in 45 oxide glasses and dense films.", "g_per_cm3": 4.72}, "thermal_conductivity": {"method": "Calculated by the harmonic theory of Allen and Feldman, in r²SCAN+rVV10 without spin, by our plane-wave PAW DFT code. That relaxed the cell's atoms again at its volume, to 0.003 eV/Å, and found its force constants by perturbation theory, at 500 eV and Γ. They were interpolated to 4×4×4 wavevectors, with the long-ranged forces of the Born charges. A mode's diffusivity sums its couplings to the others by the heat flux, and we gave that sum's delta function a Gaussian's standard deviation of 1.1 meV, which is four spacings of the lower half of the modes. The modes have Bose–Einstein statistics, and the structure is frozen at every temperature. Anharmonicity, the long free paths of sound waves, any electrons' heat and a film's interfaces are left out.", "known_error": "It usually reads low, and it failed its check on films. For about 55 bulk oxide glasses at room temperature, it gave a median 0.8 of the measured value, and 0.65 to 1.1 for eight in ten. About a quarter of those were measured as diffusivities, which we multiplied by our own heat capacities. For 19 oxide and nitride films the median was 0.8 too, but that range was 0.5 to 1.6, and it predicted the changes between one laboratory's films no better than assuming none. In–Zn and In–Ga–Zn oxides read 0.45 to 0.75, and no oxide of Hf or Zr could be checked. Other temperatures are nearly unchecked, and the cold values can be much lower still, as Si₃N₄'s was at 100 K.", "cautions": ["Some of these results are doubtful; see the notes after them."], "at_300_k_w_per_m_k": 0.672, "along_x_y_and_z_at_300_k_w_per_m_k": [0.734, 0.642, 0.642], "by_temperature_w_per_m_k": {"100 K": 0.341, "150 K": 0.466, "200 K": 0.557, "250 K": 0.623, "300 K": 0.672, "400 K": 0.736, "500 K": 0.773, "600 K": 0.796}, "notes_on_the_results": {"cautions": ["In this cell, some interpolated modes away from Γ are imaginary, and are left out."]}}, "dielectric_response": {"method": "Perturbation theory in r²SCAN+rVV10 by our DFT code, on a shifted 2×2×2 mesh, with the ions' part from the harmonic modes at Γ. One soft mode can dominate that part in a cell.", "known_error": "These weren't themselves checked against measurements. In 356 oxide cells both constants were a median 2% above those of a method in VASP, whose static constant erred by about 25% against measured oxides. That one was 1.6 to 1.8 times too high for five of nine films with much La or Zr, and only 0.4 to 0.6 of the four highest measured constants, those of Nb₂O₅, SrTa₂O₆, LaLuO₃ and a bismuth borate.", "electronic_dielectric_constant": 4.42, "static_dielectric_constant": 19.7, "mean_born_charges_e": {"Nb": 5.67, "O": -2.38, "Pb": 3.4, "Ti": 5.01}}, "run_times": ["r²SCAN+rVV10 relaxation, perturbation theory with a field and Allen–Feldman sums in our DFT code (96 atoms): 624 s on 16 vCPUs (AMD EPYC)."]}